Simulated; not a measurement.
{"fragment": "CH3CH2CH2CH", "formula": "C4H8", "face": "Rh(100)", "about": "Part of a network of reactions for the thermal atomic layer deposition of Rh on itself. The slab was cut from the crystal at rev-vdW-DF2's lattice (a = 3.811 Å), and is 7.6 Å thick, with its lowest 60% of atoms held. In rev-vdW-DF2 its surface energy is 14% above that of the lowest face that was tried, (111). In rev-vdW-DF2's tests of this slab with Cl, CO and an adatom, a finer k-mesh than the energies' moved an energy of adsorption by up to 0.01 eV (0.6%), a wider cell (where the site was the same) by 0.007 eV (0.4%), and more held layers by 0.02 eV (1.1%), where the percentages are of those energies' mean size.", "method": "Plane-wave PAW DFT. rev-vdW-DF2 made the structures and vibrations, from starts that learned potentials proposed, and r²SCAN+rVV10, optB88-vdW and RPBE are single points on those structures. optB88-vdW is close kin to rev-vdW-DF2, so their agreement shows little, and RPBE has no dispersion, so it binds large fragments too weakly. A star marks what is adsorbed. Each fragment is alone in its cell on a clean face, where a film that grows is crowded and rough. Energies are electronic, with no zero-point energy unless they say so. The slab is Rh80, with its lowest 48 atoms held, in a cell of 1.16 nm² by 25 Å, with a dipole correction. Its k-mesh is 2×2 shifted for structures and 3×3 for energies, which are extrapolated from a Gaussian smearing of 0.2 eV. Each energy had a search for lower electronic states. rev-vdW-DF2's also tested for a magnet, and the other methods have spin only where it found one. Free molecules and solids were relaxed in rev-vdW-DF2 too, in cells and meshes of their own, and each method has one cutoff for them and the slab. Atoms count as bonded within 1.22 times the sum of their covalent radii plus 0.1 Å, and hollows of different stacking aren't told apart. Wavenumbers are with the slab held still, so by the reduced mass the stretch of a bond to one of its atoms is too low, by up to about half where that atom is much the lighter.", "search": "The learned potential PET-MAD relaxed 112 starts, which were made by docking it at random sites. It then tried 64 changes to the lowest. Another learned potential relaxed 144 more starts. DFT relaxed 5 of the proposed structures.", "known_errors": ["Against 9 binding energies of H, O and small molecules on Ru, Rh and Ir, derived from measurements, the mean absolute error was 0.33 eV (29% of the mean size) in rev-vdW-DF2, 0.49 (43%) in r²SCAN+rVV10, 0.33 (29%) in optB88-vdW and 0.29 (25%) in RPBE. In rev-vdW-DF2, all of them were too strong. RPBE's error is mostly that of NH₃ and two alkanes, which it binds too weakly or not at all. In rev-vdW-DF2, 7 differences between them of over 0.2 eV (0.61 on average) were 25% off, and 100% had the right sign. So rev-vdW-DF2 missed our pass mark (0.2 eV and 25%, with differences under 50% off and 85% right in sign). Trends between faces are barely tested. No measured case had a halogen, a precursor or a large ligand, or was on Mo or a compound.", "A random 75 early fragments were searched again, about three times as hard and from another seed. In rev-vdW-DF2 that found a state over 0.1 eV lower (3% of a mean formation energy) in 6 of them, by at most 0.8 eV. The larger ones among them had had about 50 to 65 starts on PET-MAD, where later ones have 112."], "first_starts_that_became_something_else_on_PET-MAD": {"cyclo[CH(CH3)CH2CH2]*": 1}, "formation_energy_eV": {"reaction": "4 CH4(g) → CH3CH2CH2CH* + 4 H2(g)", "rev-vdW-DF2": 2.11, "r²SCAN+rVV10": 2.19, "optB88-vdW": 2.17, "RPBE": 3.57, "range": "1.46 eV, 58% of their mean size (0.08 eV without RPBE)", "signs": "agree"}, "in_rev-vdW-DF2": {"bonded": "C to 4 Rh; H to 2 Rh", "bonds_to_the_slab_Å": {"C1–Rh(s)": [2.04, 2.05, 2.5, 2.53], "H2–Rh(s)": [1.9, 1.91]}, "own_bonds_Å": {"C1–H2": 1.25, "C1–C3": 1.52, "C3–C6": 1.54, "C6–C9": 1.52}, "bader_charge_e": -0.25, "bader_charges_e": {"C1": -0.32, "C3": 0.05, "C6": 0.05, "C9": 0.01}, "work_function_eV": {"clean": 5.37, "with_it": 4.83}, "d_band_centre_of_the_bonded_atoms_when_clean_eV": -1.69, "largest_move_of_a_slab_atom_Å": 0.09, "wavenumbers_cm-1": "58 71 92 120 182 216 262 367 390 535 744 822 826 857 947 1022 1042 1044 1179 1220 1262 1280 1312 1345 1401 1403 1425 1431 1529 2775 2906 2912 2952 2953 2969 3011", "poses_and_their_eV_above_it_on_the_structures_mesh": [["C to 4 Rh; H to 2 Rh", 0.0], ["C to 2 Rh", 0.1]], "structure_Å": "C1 0.00 0.00 1.27; H2 -1.25 0.03 1.26; C3 0.27 -0.03 2.77; H4 -0.25 -0.90 3.19; H5 1.35 -0.19 2.93; C6 -0.17 1.25 3.51; H7 -0.25 1.02 4.58; H8 -1.18 1.53 3.17; C9 0.79 2.42 3.32; H10 0.43 3.33 3.83; H11 0.90 2.68 2.24; H12 1.80 2.18 3.69; Rh(s) 0.99 -1.32 0.07; Rh(s) 0.99 1.34 0.08; Rh(s) -1.69 -1.36 0.02; Rh(s) -1.70 1.40 0.03"}, "run_times": ["a search for a fragment's poses with the learned potential PET-MAD (92 atoms): 574 s on 16 vCPUs (Intel Xeon).", "relaxations with a learned potential, and not DFT (92 atoms): 15 s on one shared H100.", "rev-vdW-DF2 relaxation of a slab, 6 runs (80 to 92 atoms): 67 to 318 s each on 16 vCPUs (AMD EPYC, Intel Xeon).", "rev-vdW-DF2 single point on a slab, with a search for lower electronic states, 3 runs (80 to 92 atoms): 36 to 918 s each on 16 vCPUs (AMD EPYC, Intel Xeon).", "r²SCAN+rVV10 single point on a slab, with a search for lower electronic states, 2 runs (80 to 92 atoms): 157 to 241 s each on 16 vCPUs (AMD EPYC).", "optB88-vdW single point on a slab, with a search for lower electronic states, 2 runs (80 to 92 atoms): 129 to 202 s each on 16 vCPUs (Intel Xeon).", "RPBE single point on a slab, with a search for lower electronic states, 2 runs (80 to 92 atoms): 102 to 153 s each on 16 vCPUs (Intel Xeon).", "rev-vdW-DF2 force constants of an adsorbate by finite differences in the DFT code, 2 runs (92 atoms): 1,279 to 2,360 s each on 16 vCPUs (Intel Xeon)."]}